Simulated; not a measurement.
{"formula": "ScAl3C3", "space_group": "P6_3/mmc", "property": "point defect", "of": {"defect": "Pm on Sc's site"}, "method": {"name": "HSE06 supercell at one k-point, with the atoms held where r²SCAN left them after a search in PBEsol, and corrected for its size, with the 4f electrons of Pm held in the core, as many as Pm³⁺ has", "program": "VASP 6.6.1, with our DFT code for the band gap and the permittivities, and pydefect 0.10.1 for the correction", "known_error": "This sort of defect wasn't checked systematically, but donors' levels deeper than 0.1 eV were 0.3 eV from measured ones on average, and anion vacancies' 0.5 eV; any level at which the 4f shell of Pm gains or loses an electron is missing, and so is any charge that needs one."}, "notes": ["Charges from +2 to −2 were calculated, in a supercell of 126 atoms whose images lie 10.0 Å apart. There, at one mean-value k-point, away from Γ, VASP relaxed 14 defect structures with PBEsol, and then, with r²SCAN, the best at each charge that the defect held. A relaxation stops, often at its first step in the second functional, once it is predicted to gain under 4 meV more in the first or 8 meV in the second, and that gain is counted. One that runs out of steps may have up to 50 meV left. The size correction (after Kumagai and Oba) uses a static permittivity of 22 to over 200 by axis.", "The 4f electrons of Pm are held in the core, so any band edge, level or trapping that they would bring is left out.", "An electron that might trap itself beside it wasn't sought. Only the nearest neighbours are listed, so longer bonds may be left out.", "The remaining notes are on the crystal's structure and ground state.", "In an intermetallic compound, boride, carbide or silicide of a transition metal, the gap in r²SCAN can be too wide as well as too narrow."], "structure": {"cell": {"a": 3.346, "c": 16.722}, "sites": [["Sc", "2a", 0, 0, 0], ["Al", "2c", "1/3", "2/3", 0.25], ["Al", "4f", "1/3", "2/3", 0.6295], ["C", "2d", "1/3", "2/3", 0.75], ["C", "4f", "1/3", "2/3", 0.0869]], "relaxed_in": "r²SCAN", "starting_structure": "a measured one from the Crystallography Open Database"}, "values": {"host_band_gap_eV": 0.74, "stable_charges": [0], "transition_levels": []}, "ground_state": {"method": "r²SCAN", "program": "our DFT code", "energy_above_hull_meV_per_atom": 0, "magnetic_order": "none"}, "notes_on_the_results": {"notes": ["VASP then ran HSE06 on three of the defect's structures and on the perfect cell, with the atoms held. Those are the states that were stable in r²SCAN or might become so, and the hybrid hasn't tested any other charge. The valence-band top is the perfect cell's highest level, moved by r²SCAN's step from its k-point to the true top, and the gap of 0.7 eV is HSE06's by our DFT code.", "The defect is neutral at every Fermi level, with no level found in the gap. No positive state was found to be stable in the gap. No negative state was found to be stable in the gap (though the crossing (0/−1) lies only 0.22 eV inside the conduction band).", "Counting from the valence-band top, the study from r²SCAN's energies, in the same gap, has no level in the gap.", "At a charge of 0, it has 6 C at 2.56 Å and 6 Al at 2.98 Å, where Sc had 6 C at 2.42 Å and 6 Al at 2.90 Å."]}, "run_times": {"this_property": ["Our DFT code, r²SCAN single point (14 atoms, 98 k-points): 6 s on 4 vCPUs (AMD EPYC).", "Our DFT code, HSE06 single point (14 atoms, 128 k-points): 22 s on 16 vCPUs (AMD EPYC).", "Our DFT code, r²SCAN single point with band energies (14 atoms, 162 k-points, bands at 4 k-points): 6 s on 4 vCPUs (AMD EPYC).", "Our DFT code, r²SCAN DFPT Γ-point phonons, permittivity and Born charges with their ground state (14 atoms, 128 k-points, 363-point k-mesh for the density and further k-points of its own for the field's response): 25 s on 16 vCPUs (AMD EPYC).", "Our DFT code, r²SCAN DFPT Γ-point phonons with their ground state (14 atoms, 507 k-points): 32 s on 16 vCPUs (AMD EPYC).", "pydefect, finite-size charge corrections, 18 runs: 3 to 8 s each on 4 vCPUs, summing to 86 s.", "Its runs, timed or not, include those on the perfect crystal, and the semilocal search for the defect's structures."]}}